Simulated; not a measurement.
{"formula": "Rb2TlSb", "space_group": "P2_1/m", "property": "relaxed structure and formation energy", "method": {"name": "r²SCAN+rVV10", "program": "our DFT code"}, "notes": ["A learned potential took the relaxation's first steps, and DFT finished it. No distortion of lower symmetry was looked for, except any that an order of spins or orbitals brings, so the crystal may be unstable against one.", "The values with spin–orbit coupling rest on a further run, with no atom moved. All the others leave it out. In our tests on six compounds, our DFT code and VASP differed by 0.01 eV per atom on average in the coupling's effect on the formation energy.", "The hull is built from a list of measured and predicted phases of these elements, in the same method. Most of those were relaxed by a learned potential and then loosely by DFT, which in a few left the potential's cell as it was.", "Without spin–orbit coupling, which lowers free atoms of Tl, Pb, Bi and Po, the cohesive energy is too high.", "A label such as Rb1 counts that element's sites, in the structure's order.", "The formation energy is relative to bcc Rb, hcp Tl and rhombohedral Sb.", "Without spin–orbit coupling, a narrow gap in r²SCAN+rVV10 of a compound of Sb, Te, Hg or Tl can be too wide as well as too narrow."], "caution": "Some of these results are doubtful; see the notes after them.", "structure": {"cell": {"a": 7.374, "b": 4.733, "c": 10.482, "beta": 109.55}, "sites": [["Rb", "2e", 0.2119, 0.25, 0.4254], ["Rb", "2e", 0.7318, 0.25, 0.927], ["Tl", "2e", 0.643, 0.25, 0.2818], ["Sb", "2e", 0.1529, 0.25, 0.7834]], "relaxed_in": "r²SCAN+rVV10", "before_relaxation": {"source": "a calculated one from the Alexandria database", "space_group": "P2_1/m", "cell": {"a": 7.49, "b": 4.827, "c": 10.731, "beta": 108.19}, "sites": [["Rb", "2e", 0.2037, 0.25, 0.4212], ["Rb", "2e", 0.7347, 0.25, 0.933], ["Tl", "2e", 0.6402, 0.25, 0.2826], ["Sb", "2e", 0.1541, 0.25, 0.7817]]}}, "values": {"formation_energy_eV_per_atom": -0.433, "energy_above_hull_meV_per_atom": 0, "cohesive_energy_eV_per_atom": 2.14, "band_gap_eV": 0.65, "gap_is_direct": true, "least_direct_gap_eV": 0.65, "density_g_per_cm3": 4.79, "volume_Å3_per_atom": 43.09, "magnetic_order": "none", "formation_energy_with_spin_orbit_eV_per_atom": -0.452, "band_gap_with_spin_orbit_eV": 0.59, "least_direct_gap_with_spin_orbit_eV": 0.59, "dimensions_of_bonding": 3, "is_polar": false, "nearest_neighbours_Å": {"Tl–Sb": 3.0, "Rb–Sb": 3.7}, "neighbours": {"Rb1": "3 Sb (2 at 3.70 and 1 at 3.92 Å), 4 Tl (2 at 3.74 and 2 at 3.95 Å) and 8 Rb at 4.52 to 4.73 Å", "Rb2": "4 Sb (2 at 3.72, 1 at 3.88 and 1 at 4.02 Å), 3 Tl (2 at 3.74 and 1 at 3.99 Å) and 4 Rb (2 at 4.42 and 2 at 4.52 Å)", "Tl": "2 Sb at 3.00 Å (104° apart) and 7 Rb (4 at 3.74, 2 at 3.95 and 1 at 3.99 Å)", "Sb": "2 Tl at 3.00 Å (104° apart) and 7 Rb at 3.70 to 4.02 Å"}, "lowest_mixture_of_other_formulas": [{"formula": "Rb6TlSb3", "space_group": "P2_1/m", "share_of_atoms": 0.833, "formation_energy_eV_per_atom": -0.512, "structure_is_by_analogy": true}, {"formula": "Tl", "share_of_atoms": 0.167}], "energy_above_that_mixture_meV_per_atom": -6}, "notes_on_the_results": {"notes": ["With a gap as narrow as this crystal's, r²SCAN+rVV10 can put the wrong valley lowest, as it does in Ge.", "Learned potentials relaxed some other structures of this formula and put them higher, and DFT didn't calculate them. The nearest is in space group Fm-3m, and is estimated to lie about 160 meV per atom higher.", "The relaxed crystal is itself among the listed phases, one from Alexandria.", "No moments survive from a start with parallel spins.", "The band gap is direct, at a point near k = (0.3, 0, −0.13). Here k is in the reciprocal axes of the conventional cell.", "Spin–orbit coupling changes the gap by at most a third, and on average narrows the direct gaps by under a third of the least one, so the bands are taken not to be inverted by it."], "on_the_method": {"known_error": "On compounds with a large volume per atom in our tests, it missed measured formation enthalpies by 0.06 eV per atom and volumes by 1.7% on average. Its competing phases and elements may have used any of our builds. Put on one zero, their energies agreed within 0.13 meV per atom in nine of ten, but about one magnetic run in fifty ended in another state."}}, "run_times": {"relaxation_and_ground_state": ["The learned potential PET-MAD, first guess at the structure, which DFT may not use (8 atoms): 14 s on 4 vCPUs (Intel Xeon).", "Our DFT code, r²SCAN+rVV10 single point, 2 runs (8 atoms, 36 k-points): 7 s and 11 s (spin-polarised) on 4 vCPUs (AMD EPYC).", "Our DFT code, r²SCAN+rVV10 relaxation, 2 runs (8 atoms): 7 s (120 k-points, 2 steps) and 9 s (60 k-points, 7 steps) on 16 vCPUs (AMD EPYC).", "Our DFT code, r²SCAN+rVV10 single point with band energies, 2 runs (8 atoms, 80 k-points): 6 s (bands at 136 k-points) and 9 s (bands at 37 k-points) on 16 vCPUs (AMD EPYC).", "Our DFT code, r²SCAN+rVV10 single point with band energies (8 atoms, 80 k-points, bands at 23 k-points): 13 s on 4 vCPUs (AMD EPYC).", "Our DFT code, r²SCAN+rVV10+SOC single point with band energies, 2 runs (8 atoms, 36 k-points): 7 s (with a search for the band edges over many further k-points) and 11 s (bands at 14 k-points) on 16 vCPUs (AMD EPYC).", "Together these used 16 vCPU-minutes."]}}